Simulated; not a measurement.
{"formula": "Ba2ThHfO6", "space_group": "I4/m", "property": "relaxed structure and formation energy", "method": {"name": "r²SCAN", "program": "our DFT code", "known_error": "On oxides and halides in our tests, it missed measured formation enthalpies by 0.07 eV per atom and volumes by 1% on average. Its competing phases and elements may have used any of our builds. Put on one zero, their energies agreed within 0.13 meV per atom in nine of ten, but about one magnetic run in fifty ended in another state."}, "notes": ["A learned potential took the relaxation's first steps, and DFT finished it. No distortion of lower symmetry was looked for, except any that an order of spins or orbitals brings, so the crystal may be unstable against one.", "The values with spin–orbit coupling rest on a further run, with no atom moved. All the others leave it out. In our tests on ThN and ThTe, the coupling raised the formation energy by 0.01 eV per atom in our DFT code, but by 0.06 and 0.03 in VASP.", "The hull is built from a list of measured and predicted phases of these elements, in the same method. Most of those were relaxed by a learned potential and then loosely by DFT, which in a few left the potential's cell as it was.", "In our tests the cohesive energies of 22 transition metals missed by 0.4 eV per atom on average, and a compound carries its elements' errors in proportion.", "In our tests the cohesive energies of Th to Cm missed by up to 1 eV per atom.", "A label such as O1 counts that element's sites, in the structure's order.", "The formation energy is relative to bcc Ba, fcc Th, hcp Hf and O₂ molecules.", "Our list of phases has no other structure of this formula, so none was compared.", "Thorium has no stable isotope, so this crystal is radioactive.", "The gap in r²SCAN is typically 20 to 30% too narrow, by our tests.", "With spin–orbit coupling a gap in r²SCAN is usually too narrow, so it needn't be nearer the real one than the gap without."], "structure": {"cell": {"a": 6.11, "c": 8.79}, "sites": [["Ba", "4d", 0, 0.5, 0.25], ["Th", "2a", 0, 0, 0], ["Hf", "2b", 0, 0, 0.5], ["O", "4e", 0, 0, 0.2614], ["O", "8h", 0.2124, 0.3123, 0]], "relaxed_in": "r²SCAN", "before_relaxation": {"source": "a calculated one from the Alexandria database", "space_group": "I4/m", "cell": {"a": 6.154, "c": 8.835}, "sites": [["Ba", "4d", 0, 0.5, 0.25], ["Th", "2a", 0, 0, 0], ["Hf", "2b", 0, 0, 0.5], ["O", "4e", 0, 0, 0.2614], ["O", "8h", 0.2155, 0.3087, 0]]}}, "values": {"formation_energy_eV_per_atom": -3.614, "energy_above_hull_meV_per_atom": 39, "cohesive_energy_eV_per_atom": 6.96, "band_gap_eV": 4.72, "gap_is_direct": false, "least_direct_gap_eV": 5.04, "density_g_per_cm3": 7.91, "volume_Å3_per_atom": 16.41, "magnetic_order": "none", "formation_energy_with_spin_orbit_eV_per_atom": -3.614, "band_gap_with_spin_orbit_eV": 4.45, "least_direct_gap_with_spin_orbit_eV": 4.76, "dimensions_of_bonding": 3, "is_polar": false, "nearest_neighbours_Å": {"Hf–O": 2.1, "Th–O": 2.3, "Ba–O": 2.8}, "neighbours": {"Ba": "12 O (4 at 2.80, 4 at 3.06 and 4 at 3.40 Å) [distorted BaO₁₂ cuboctahedron]", "Th": "6 O (2 at 2.30 and 4 at 2.31 Å) [ThO₆ octahedron]", "Hf": "6 O at 2.10 Å [HfO₆ octahedron]", "O1": "1 Hf at 2.10 Å, 1 Th at 2.30 Å and 4 Ba at 3.06 Å", "O2": "1 Hf at 2.10 Å, 1 Th at 2.31 Å and 4 Ba (2 at 2.80 and 2 at 3.40 Å)"}, "shortest_distances_of_other_pairs_Å": {"Ba–Th": 3.76, "Ba–Hf": 3.76}, "lowest_mixture_of_other_formulas": [{"formula": "Ba2HfO4", "space_group": "I4/mmm", "share_of_atoms": 0.7, "formation_energy_eV_per_atom": -3.422, "structure_is_from": "the Materials Project"}, {"formula": "ThO2", "space_group": "Fm-3m", "share_of_atoms": 0.3, "formation_energy_eV_per_atom": -4.194, "structure_is_from": "the Materials Project"}], "energy_above_that_mixture_meV_per_atom": 39}, "notes_on_the_results": {"notes": ["Through its 12 O, Ba shares faces with 6 Ba, 4 Th and 4 Hf, and corners with 12 Ba. Through its 6 O, Th shares faces with 8 Ba, and corners with 6 Hf. Through its 6 O, Hf shares faces with 8 Ba, and corners with 6 Th.", "No moments survive from a start with parallel spins.", "The band gap is indirect, from a point near k = (0.5, 0.5, 0.39) to Γ. The least direct gap lies at a point near k = (0.11, 0.14, 0). Here k is in the reciprocal axes of the conventional cell."]}, "run_times": {"relaxation_and_ground_state": ["The learned potential PET-MAD, first guess at the structure, which DFT may not use (10 atoms): 12 s on 4 vCPUs (AMD EPYC).", "Our DFT code, r²SCAN single point, 3 runs (10 atoms): from 6 s (4×4×4 k-mesh) to 14 s (4×4×4 k-mesh, spin-polarised) on 4 vCPUs (Intel Xeon), summing to 32 s.", "Our DFT code, r²SCAN relaxation (10 atoms, 4×4×4 k-mesh, 5 steps): 11 s on 4 vCPUs (Intel Xeon).", "Our DFT code, r²SCAN single point with band energies, 4 runs (10 atoms, 4×4×4 k-mesh): from 6 s (bands at 10 k-points) to 20 s (bands at 63 k-points) on 4 vCPUs (Intel Xeon), summing to 45 s.", "Our DFT code, r²SCAN+SOC single point with band energies, 2 runs (10 atoms, 4×4×4 k-mesh): 9 s (bands at 11 k-points) and 10 s (with a search for the band edges over many further k-points) on 16 vCPUs (Intel Xeon).", "Together these used 12 vCPU-minutes."]}}